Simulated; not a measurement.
{"formula": "Pr2O2Te", "space_group": "I4/mmm", "property": "large polarons", "method": {"name": "r²SCAN, by Fröhlich's model and Feynman's solution of it, from the band masses, the Born charges and the vibrations at Γ", "program": "our DFT code", "known_error": "In our tests on six simple semiconductors and halides, the electrons' coupling lay within 20% of the value that follows from measurements in five (listed by Devreese, arXiv:cond-mat/0004497) and was half of it in CuCl (whose measured phonon we took from memory), and holes, edges of d or f bands and compounds of Pb, Bi or Po weren't tested; none of those tests used our PAW files with 4f in the core."}, "notes": ["Spin–orbit coupling is left out. Where an edge is made of the levels of Te, other than s levels, it can change that carrier's mass severalfold, and the other values change with the mass.", "With 4f held in the core, the band edges are those of the other electrons, and the real crystal may have a 4f level between them.", "Masses are in electron masses, at the polar phonons' energy from each band edge, and α is the Fröhlich coupling. The model leaves out short-range forces, which can trap a carrier whatever its α.", "Here k is in the reciprocal vectors of the cell that is given.", "The remaining notes are on the crystal's structure and ground state.", "Pr is calculated as trivalent, with its 4f electrons held in the core, so their moment and levels are left out. Its PAW file is pslibrary's, regenerated with an added f projector that was set by agreement with VASP.", "Pr's filled 4f level can really lie above the anions' bands, and narrow the gap greatly.", "The gap in r²SCAN is usually too narrow, unless a real 4f level lies inside it.", "With spin–orbit coupling a gap in r²SCAN is usually too narrow, so it needn't be nearer the real one than the gap without.", "The ground state's values with spin–orbit coupling are our DFT code's without it, plus the changes that VASP finds in r²SCAN, since our DFT code can't add it with our PAW files that hold 4f electrons in the core."], "caution": "The crystal's structure or ground state is in some doubt; see the notes after the results.", "values": {"electron_frohlich_coupling": 3.39, "electron_polaron_binding_meV": 120, "electron_polaron_mass_m_e": 7.0, "hole_frohlich_coupling": 2.06, "hole_polaron_binding_meV": 72, "hole_polaron_mass_m_e": 0.92, "mean_longitudinal_polar_phonon_meV": 34}, "structure": {"cell": {"a": 4.097, "c": 13.063}, "sites": [["Pr", "4e", 0, 0, 0.3406], ["O", "4d", 0, 0.5, 0.25], ["Te", "2a", 0, 0, 0]], "relaxed_in": "r²SCAN", "starting_structure": "a measured one from the Crystallography Open Database"}, "ground_state": {"method": "r²SCAN", "program": "our DFT code", "energy_above_hull_meV_per_atom": 0, "magnetic_order_without_4f_moments": "none"}, "notes_on_the_results": {"notes": ["ε∞ is 6.23 and ε₀ is 19.9, and 1/ε∞ − 1/ε₀, as a mean over directions, is 0.110. The longitudinal polar modes that screen most lie between 11 and 64 meV. One mean stands for them only roughly.", "Electrons, at a point near k = (0.42, 0.42, 0.92): the conductivity mass is 3.2, and α uses ⟨√m⟩² = 2.1. Summed over the polar modes, α is 3.39, and with a mean phonon of 34 meV the length √(ħ/2mω) is 7.4 Å. The polaron is bound by 120 meV, and its mass is 7.0.", "Holes, at a point near k = (0.37, 0, 0): the conductivity mass is 0.51, and α uses ⟨√m⟩² = 0.76. Summed over the polar modes, α is 2.06, and with a mean phonon of 34 meV the length √(ħ/2mω) is 12.1 Å. The polaron is bound by 71.9 meV, and its mass is 0.92. With the band's anisotropy, the coupling adds to the polaron's mass, to first order, as α = 3.09 would in a round band. By direction and band, the masses run from about 0.19 to 2.5 or more, so one mass stands for them only roughly.", "Each band within 0.12 eV of an edge is calculated out to 0.4 Å⁻¹ from it, and interpolated smoothly between the calculated directions. The conductivity mass is from the carriers' mean squared speed in those bands, by Boltzmann's weights. Their kT is set to two fifths of the phonons' energy, so that a parabolic band's current would be carried at that energy.", "For the coupling and the range of masses, a band is taken as a parabola in each direction, which understates α and the polaron's mass where it flattens further out. Where it doesn't reach the phonons' energy, the parabola is fitted where it comes nearest to that, and is rough. In the coupling, a split-off band counts by its Boltzmann factor at 300 K, or is left out if it's over 0.04 eV away and flat in some direction. A polaron's mass is the conductivity mass times the factor that Feynman's whole solution gives for the ellipsoid that best fits its band.", "The remaining notes are on the crystal's structure and ground state.", "The ground state's band edges weren't searched for again with spin–orbit coupling, so its gap with that may be too wide."]}, "run_times": {"this_property": ["Our DFT code, r²SCAN DFPT Γ-point phonons, permittivity and Born charges with their ground state (5 atoms, 147 k-points, 256-point k-mesh for the field's response in a reduced basis, 1,872-point k-mesh for the sum of the electric susceptibility): 3.2 min on 4 vCPUs (Intel Xeon).", "Our DFT code, r²SCAN single point with band energies, 3 runs (5 atoms, 100 k-points): from 3 s (bands at 1 k-point) to 7 s (bands at 190 k-points) on 4 vCPUs (AMD EPYC), summing to 16 s.", "Together these used 14 vCPU-minutes."]}}